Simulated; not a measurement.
{"material": "amorphous SiO₂/largely crystalline HfO₂ with an oxide layer of 50% Mg and 50% Th", "family": "dipole layers between amorphous silica and largely crystalline hafnia", "design": {"dopant": "Th", "codopant": "Mg", "share": 50}, "added_cations_1e14_per_cm2": {"Mg": 3.63, "Th": 3.63}, "method": "Learned potentials made this structure. NEP89 quenched the two films, and PET-MAD relaxed them, and then, with every mass set to 25 u, melted the middle of the stack at 5000 K, held it at 3200 K for 4.5 ps, cooled it to 1400 K in 9 ps and then to 100 K, and relaxed it. r²SCAN at 500 eV (PAW, Γ point, dipole correction) then relaxed it for up to 12 steps, towards 0.12 eV/Å. Atoms tagged 0 stayed where the potentials put them, and those tagged 2 moved as one body. The undoped stacks' and crystalline oxides' values were calculated beforehand in the DFT code, with the same PAW files. A threshold shift is the vacuum step of a blank, which is the same stack with a layer of HfO₂, less this stack's.", "check_against_measurements": "This method missed its check: for six elements, differences between mean shifts were 0.32 V off, where 0.25 was allowed and predicting no change gives 0.44. That supports a large change's direction, and not its size. The other quantities are unchecked. No measured shift was compared for Th.", "limits": "There is no silicon channel, gate metal or fixed charge, and the layer was put at the interface by hand. The potentials have no explicit long-range electrostatics. PET-MAD's energies favour large dipoles more than r²SCAN's do, so it probably exaggerates differences between layers. The slab's free faces can set its gap. The melt's height is fixed by an assumed volume for each oxide, which the added thickness mostly repeats.", "note": "This is one small glass. Its step scatters from glass to glass by 0.6 to 1.2 V, depending on the layer, so only the mean of many is a prediction. A state's shares are as the DFT code divides it among the atoms, and another division would give other shares.", "zero_of_the_shifts": "The blank only adds HfO₂ to HfO₂, which should shift nothing, yet its vacuum step lies 0.26 ± 0.05 V from that of the stack with no layer, for an unknown cause. So the zero of these shifts is unsure by about that much, and those from the blank were mostly more negative than the measured ones.", "threshold_shift_of_all_cells_V": {"mean": -0.279, "standard_error": 0.066, "cells": 128, "mean_from_the_stack_with_no_layer": -0.014}, "r2SCAN": {"vacuum_step_hafnia_less_silica_eV": -0.355, "slab_gap_eV": 3.913, "highest_filled_state_shares": {"O": 0.95, "Si": 0.0, "Hf": 0.05, "Mg": 0.0, "Th": 0.0}, "lowest_empty_state_shares": {"O": 0.58, "Si": 0.1, "Hf": 0.02, "Mg": 0.07, "Th": 0.24}, "threshold_shift_V": -0.529, "largest_force_left_eV_per_angstrom": 0.079, "dopants": {"Mg": {"effective_coordination_number": 4.14, "oxygen_bond_angstrom": 1.998, "share_of_its_oxygens_on_Si": 0.47, "share_of_its_oxygens_on_Hf": 0.47}, "Th": {"effective_coordination_number": 4.96, "oxygen_bond_angstrom": 2.272, "share_of_its_oxygens_on_Si": 0.4, "share_of_its_oxygens_on_Hf": 0.55}}, "Si_O_Si_bridges": 41, "oxygens_on_one_Si": 13, "O_O_bonds": 0}, "structure_from_the_learned_potentials": {"cell_angstrom": [10.5, 10.5, 29.0], "elements": "O Si O O O O Si O O O Si O O Si O O Si Si Si O O Si O O O Si Si O Si O O O Si O O Si Si O O Si O Si O Si O O O O Si Si O O Si O O Si O O Si O O O O O O O Si O O O Si O O O Hf O O O O O Hf O O Hf O O Hf O O O Hf O O O Hf O O O Hf O Hf O O O O O O O O O O O Hf O O Hf Hf Hf O O Hf O O Hf Hf Hf Hf Hf Hf Hf O O O Hf Hf Hf O O O O O O Hf O Mg O O O Th O Th Mg O O O O O O Th Mg O Mg Th O", "tags": "01001000101100110111010010110011010010011000100000010010000101110110111111221222111211221221211221211122211212222211212222212122211111112111121211111111111111111111", "positions_angstrom": [[7.891, 5.193, 6.492], [9.315, 2.01, 10.687], [6.822, 0.282, 8.221], [1.609, 0.13, 8.172], [1.943, 1.309, 10.432], [0.536, 1.276, 6.05], [8.693, 3.921, 7.156], [8.406, 7.182, 8.193], [2.84, 9.543, 11.924], [0.491, 7.145, 8.085], [8.628, 4.754, 10.206], [7.842, 1.822, 10.033], [2.058, 3.404, 5.542], [9.74, 7.282, 9.132], [9.673, 5.982, 10.158], [7.019, 8.945, 10.169], [4.563, 2.6, 8.43], [9.953, 7.857, 11.993], [5.581, 4.452, 14.124], [7.171, 5.108, 10.722], [5.439, 8.671, 7.925], [6.953, 8.292, 11.672], [3.94, 5.146, 5.403], [1.858, 6.798, 5.812], [2.035, 5.757, 9.833], [4.308, 0.776, 6.102], [5.688, 5.597, 11.235], [9.774, 1.175, 11.947], [6.03, 9.64, 9.075], [7.02, 7.79, 6.019], [8.383, 8.925, 17.788], [3.779, 1.72, 12.257], [7.302, 1.797, 8.488], [8.331, 7.592, 12.11], [4.41, 7.724, 5.657], [0.564, 7.515, 6.489], [6.548, 9.351, 14.456], [9.622, 7.086, 5.861], [4.414, 2.258, 5.353], [2.94, 2.513, 11.16], [6.585, 9.377, 12.8], [1.221, 1.483, 8.974], [6.127, 2.892, 8.528], [3.434, 6.524, 6.139], [4.705, 5.562, 9.966], [3.928, 3.719, 7.476], [5.436, 10.142, 5.744], [4.317, 1.161, 7.693], [8.194, 6.815, 6.612], [3.628, 3.622, 5.887], [8.135, 2.38, 7.204], [0.08, 6.433, 12.546], [0.884, 2.815, 6.471], [3.536, 6.479, 7.749], [10.169, 1.624, 9.361], [1.424, 10.497, 6.55], [8.848, 4.271, 8.716], [2.868, 0.084, 5.814], [5.616, 8.594, 6.308], [9.366, 3.635, 11.165], [0.703, 9.109, 6.231], [5.28, 6.433, 17.793], [1.958, 3.613, 11.716], [4.788, 10.159, 10.037], [10.112, 3.799, 6.382], [3.904, 2.773, 9.872], [3.389, 6.321, 9.344], [1.507, 2.741, 7.987], [3.524, 7.895, 9.88], [5.787, 7.174, 11.664], [3.673, 9.206, 10.672], [10.099, 8.328, 10.342], [3.207, 8.83, 19.63], [6.561, 6.221, 20.021], [10.085, 0.704, 22.118], [8.338, 10.088, 21.831], [10.007, 0.982, 19.989], [6.586, 9.766, 23.642], [8.336, 7.364, 21.639], [8.333, 2.115, 21.631], [9.996, 5.013, 18.189], [1.371, 9.134, 17.975], [6.593, 3.48, 19.886], [4.834, 8.619, 23.22], [9.929, 6.177, 19.967], [8.277, 0.963, 18.054], [1.334, 8.62, 23.223], [1.334, 4.842, 21.833], [4.939, 8.962, 17.664], [4.834, 10.089, 21.828], [8.334, 3.366, 23.217], [3.198, 6.295, 19.774], [8.335, 4.84, 21.831], [1.108, 6.3, 18.093], [8.374, 7.636, 19.566], [3.086, 2.073, 23.587], [3.089, 7.324, 23.596], [1.074, 3.7, 17.511], [6.585, 5.953, 22.122], [3.103, 1.014, 19.927], [10.078, 10.247, 18.255], [10.289, 0.235, 16.25], [4.832, 4.841, 21.832], [6.581, 7.325, 23.59], [6.584, 2.074, 23.585], [2.883, 0.954, 16.325], [3.03, 3.526, 19.502], [4.831, 7.366, 21.636], [3.09, 6.933, 16.344], [4.832, 2.115, 21.631], [10.081, 2.072, 23.59], [1.334, 10.09, 21.83], [3.084, 0.704, 22.116], [1.331, 7.368, 21.641], [1.483, 0.854, 13.877], [8.347, 2.357, 19.52], [8.336, 8.618, 23.222], [1.41, 7.721, 19.472], [3.083, 9.766, 23.643], [1.331, 2.117, 21.633], [4.833, 3.366, 23.217], [10.086, 9.765, 23.646], [10.082, 7.323, 23.599], [3.046, 10.403, 18.168], [10.084, 5.956, 22.125], [1.316, 2.498, 19.572], [1.333, 3.368, 23.219], [6.586, 0.702, 22.115], [3.083, 5.956, 22.124], [6.62, 10.265, 18.335], [8.272, 3.782, 17.938], [10.094, 3.556, 19.68], [4.958, 0.97, 18.078], [6.637, 4.898, 18.447], [4.858, 7.653, 19.473], [4.814, 2.418, 19.488], [6.584, 4.514, 23.645], [5.013, 3.809, 17.912], [1.239, 1.121, 18.178], [6.615, 0.957, 19.998], [8.21, 6.318, 18.02], [10.084, 4.513, 23.647], [4.879, 7.505, 16.022], [3.082, 4.514, 23.647], [1.185, 0.089, 12.06], [7.013, 7.974, 15.219], [4.789, 3.118, 14.587], [10.397, 9.165, 12.82], [9.379, 4.695, 14.199], [9.596, 5.813, 15.952], [3.737, 1.065, 14.338], [1.016, 5.199, 11.256], [6.604, 8.787, 19.719], [10.09, 8.741, 19.727], [5.233, 4.745, 12.51], [10.126, 2.801, 14.899], [7.247, 4.339, 14.164], [7.451, 0.095, 14.903], [3.054, 5.105, 17.663], [8.45, 7.424, 16.422], [5.184, 5.761, 15.013], [1.024, 1.923, 16.351], [9.641, 0.577, 14.26], [4.944, 9.381, 14.839]]}, "structure_after_r2SCAN": {"cell_angstrom": [10.5, 10.5, 29.0], "elements": "O Si O O O O Si O O O Si O O Si O O Si Si Si O O Si O O O Si Si O Si O O O Si O O Si Si O O Si O Si O Si O O O O Si Si O O Si O O Si O O Si O O O O O O O Si O O O Si O O O Hf O O O O O Hf O O Hf O O Hf O O O Hf O O O Hf O O O Hf O Hf O O O O O O O O O O O Hf O O Hf Hf Hf O O Hf O O Hf Hf Hf Hf Hf Hf Hf O O O Hf Hf Hf O O O O O O Hf O Mg O O O Th O Th Mg O O O O O O Th Mg O Mg Th O", "tags": "01001000101100110111010010110011010010011000100000010010000101110110111111221222111211221221211221211122211212222211212222212122211111112111121211111111111111111111", "positions_angstrom": [[7.891, 5.193, 6.492], [9.313, 2.041, 10.638], [6.822, 0.282, 8.221], [1.609, 0.13, 8.172], [1.934, 1.326, 10.428], [0.536, 1.276, 6.05], [8.693, 3.921, 7.156], [8.406, 7.182, 8.193], [2.796, 9.529, 11.88], [0.491, 7.145, 8.085], [8.616, 4.778, 10.2], [7.833, 1.829, 10.026], [2.058, 3.404, 5.542], [9.74, 7.282, 9.132], [9.679, 5.987, 10.154], [7.075, 8.961, 10.118], [4.563, 2.6, 8.43], [9.932, 7.926, 11.986], [5.493, 4.726, 14.136], [7.172, 5.169, 10.734], [5.439, 8.671, 7.925], [6.964, 8.369, 11.641], [3.94, 5.146, 5.403], [1.858, 6.798, 5.812], [2.039, 5.754, 9.834], [4.308, 0.776, 6.102], [5.683, 5.692, 11.215], [9.799, 1.165, 11.847], [6.03, 9.64, 9.075], [7.02, 7.79, 6.019], [8.218, 9.407, 17.695], [3.847, 1.756, 12.198], [7.302, 1.797, 8.488], [8.313, 7.625, 12.121], [4.41, 7.724, 5.657], [0.564, 7.515, 6.489], [6.512, 9.659, 14.324], [9.622, 7.086, 5.861], [4.414, 2.258, 5.353], [2.943, 2.525, 11.144], [6.586, 9.524, 12.679], [1.221, 1.483, 8.974], [6.127, 2.892, 8.528], [3.434, 6.524, 6.139], [4.726, 5.62, 9.93], [3.928, 3.719, 7.476], [5.436, 10.142, 5.744], [4.317, 1.161, 7.693], [8.194, 6.815, 6.612], [3.628, 3.622, 5.887], [8.135, 2.38, 7.204], [0.073, 6.503, 12.526], [0.884, 2.815, 6.471], [3.536, 6.479, 7.749], [10.161, 1.659, 9.308], [1.424, 10.497, 6.55], [8.848, 4.271, 8.716], [2.868, 0.084, 5.814], [5.616, 8.594, 6.308], [9.336, 3.646, 11.15], [0.703, 9.109, 6.231], [5.071, 6.894, 17.712], [1.969, 3.628, 11.706], [4.801, 10.145, 10.048], [10.112, 3.799, 6.382], [3.881, 2.801, 9.846], [3.382, 6.338, 9.338], [1.507, 2.741, 7.987], [3.484, 7.919, 9.825], [5.776, 7.278, 11.617], [3.662, 9.207, 10.663], [10.078, 8.349, 10.33], [3.041, 9.35, 19.536], [6.376, 6.746, 19.919], [9.897, 1.254, 22.02], [8.149, 10.638, 21.733], [9.814, 1.518, 19.901], [6.397, 10.316, 23.545], [8.148, 7.914, 21.541], [8.145, 2.665, 21.534], [9.819, 5.526, 18.092], [1.187, 9.623, 17.903], [6.415, 4.003, 19.804], [4.646, 9.169, 23.122], [9.759, 6.712, 19.864], [8.088, 1.454, 17.964], [1.146, 9.17, 23.126], [1.145, 5.392, 21.736], [4.781, 9.419, 17.532], [4.646, 10.639, 21.73], [8.146, 3.916, 23.12], [3.008, 6.823, 19.683], [8.147, 5.39, 21.733], [0.944, 6.802, 17.992], [8.189, 8.145, 19.474], [2.898, 2.623, 23.489], [2.901, 7.874, 23.498], [0.903, 4.196, 17.412], [6.396, 6.503, 22.024], [2.925, 1.543, 19.847], [9.89, 10.744, 18.203], [10.162, 0.687, 16.213], [4.644, 5.391, 21.734], [6.393, 7.875, 23.493], [6.395, 2.624, 23.487], [2.665, 1.435, 16.268], [2.842, 4.043, 19.399], [4.642, 7.916, 21.538], [2.969, 7.324, 16.121], [4.644, 2.665, 21.533], [9.893, 2.622, 23.492], [1.146, 10.64, 21.733], [2.896, 1.254, 22.018], [1.143, 7.918, 21.543], [1.448, 0.974, 13.752], [8.161, 2.868, 19.419], [8.148, 9.168, 23.124], [1.227, 8.221, 19.384], [2.895, 10.316, 23.546], [1.143, 2.667, 21.536], [4.645, 3.916, 23.119], [9.898, 10.315, 23.549], [9.894, 7.873, 23.502], [2.846, 10.906, 18.108], [9.896, 6.506, 22.027], [1.126, 3.021, 19.495], [1.144, 3.918, 23.122], [6.398, 1.252, 22.018], [2.895, 6.506, 22.026], [6.43, 10.759, 18.24], [8.09, 4.272, 17.841], [9.908, 4.08, 19.584], [4.763, 1.445, 17.988], [6.455, 5.386, 18.36], [4.68, 8.164, 19.376], [4.64, 2.916, 19.39], [6.395, 5.064, 23.547], [4.839, 4.282, 17.824], [1.056, 1.61, 18.138], [6.418, 1.489, 19.887], [8.033, 6.805, 17.938], [9.896, 5.063, 23.549], [4.761, 7.883, 15.914], [2.894, 5.064, 23.549], [1.168, 0.079, 12.031], [6.934, 8.302, 15.127], [4.654, 3.426, 14.603], [10.357, 9.223, 12.816], [9.254, 5.034, 14.188], [9.472, 6.225, 15.916], [3.644, 1.365, 14.339], [1.045, 5.231, 11.286], [6.418, 9.308, 19.626], [9.903, 9.258, 19.657], [5.169, 4.91, 12.502], [10.109, 3.126, 14.741], [7.144, 4.556, 14.171], [7.432, 0.407, 14.702], [2.868, 5.585, 17.595], [8.36, 7.883, 16.356], [5.142, 6.088, 14.957], [0.849, 2.415, 16.326], [9.669, 0.856, 14.177], [4.91, 9.755, 14.707]]}, "run_times": ["melt and quench of 2 cells with the learned potential PET-MAD, 64 runs (164 atoms): 2,047 to 6,307 s each on 4 vCPUs (AMD EPYC, Intel Xeon).", "r²SCAN relaxation, 128 runs (164 atoms): 174 to 1,179 s each on 16 vCPUs (AMD EPYC, Intel Xeon).", "HSE06 single point, 4 runs (164 atoms): 700 to 747 s each on 16 vCPUs (AMD EPYC)."]}